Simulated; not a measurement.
{"formula": "Ti5Co3", "space_group": "P4/mmm", "property": "magnetic moments under pressure", "method": {"name": "r²SCAN, from cells of slightly less and more volume with the shape and atoms relaxed, at 0 K", "program": "dft", "known_error": "In our tests of r²SCAN on three strongly magnetic metals, the net moment's fall with pressure was within 12% of the measured one in two of them, but three times too small in YFe₂, and in 29 crystals whose d ln m/d ln V was 1 or more, another meta-GGA found no magnetic order in half, and typically differed by a factor of two in the rest."}, "notes": ["The remaining notes are on the crystal's structure and ground state.", "r²SCAN puts the magnetic metals Cr, Fe and Co too low in energy beside many of their compounds, so one that has been made can seem unstable, most of all where that element is among its competing phases.", "r²SCAN can give a metal moments that are too large, or that the real one lacks, and can choose the wrong order."], "values": {"log_moment_slope_with_log_volume": 2.05, "hydrostatic_bulk_modulus_GPa": 143}, "structure": {"cell": {"a": 2.993, "c": 12.674}, "sites": [["Ti", "1a", 0, 0, 0], ["Ti", "2g", 0, 0, 0.2369], ["Ti", "2h", 0.5, 0.5, 0.3823], ["Co", "1b", 0, 0, 0.5], ["Co", "2h", 0.5, 0.5, 0.1166]], "relaxed_in": "r²SCAN", "starting_structure": "a calculated one from the Open Quantum Materials Database"}, "ground_state": {"method": "r²SCAN", "program": "dft", "energy_above_hull_meV_per_atom": 10, "magnetic_order": "ferromagnetic"}, "notes_on_the_results": {"notes": ["With 2% less and more volume (steps of 0.02 in ln V), and the shape and atoms relaxed, in the same magnetic order, the pressure changes by +2.97 and −2.75 GPa, which is a bulk modulus of 143 GPa. Each 1% of volume changes a by 0.32% and c by 0.36%.", "The integral of the spin density's size, which is 0.76 μB per atom, changes by −4.15% when squeezed and by +4.07% when stretched, so d ln m/d ln V is 2.05. The net moment changes by −0.024 and +0.015 μB per formula unit."]}, "run_times": {"this_property": ["r²SCAN relaxation in a fixed cell, 5 runs (8 atoms, 864 k-points, spin-polarised): from 16 s (1 step) to 38 s (3 steps) on 16 vCPUs (AMD EPYC), summing to 2.0 min."]}}